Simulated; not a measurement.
{"formula": "Y2MnF8", "space_group": "C2/m", "property": "electronic permittivity and Born charges", "method": {"name": "HSE06 perturbation theory, with the ions held, on the structure from r²SCAN+U (U = 1.7 eV on Mn), in its magnetic order and averaged over that order's domains", "program": "dft", "known_error": "In our tests of HSE06 on 15 magnetic insulators, beside four in which it gave no value or didn't finish, the electronic permittivity was typically 6% from the measured one, and no crystal's mean error was much over 10%, except in two compounds of Eu, whose values were 20 and 51% too high."}, "notes": ["The indices and the reflectance, at normal incidence, hold well below the gap and above the vibrations, and the polarisability is by Clausius and Mossotti's relation. A single permittivity is a mean over directions, and the single index and the reflectance follow from the mean electronic permittivity. The principal indices are listed lowest first, and the birefringence is their spread.", "Tensors have x along a and y in the plane of a and b, and a Born tensor is that of the atom at its site's listed position, with a row for each direction of the field. An element's sites are numbered in the structure's order.", "The structure's stability wasn't tested in HSE06.", "The remaining notes are on the crystal's structure and ground state.", "In our tests on five chlorides and bromides, the gap in r²SCAN with a U was up to 1.5 eV too narrow. We have tested no fluoride, whose gap may be several eV too narrow.", "r²SCAN+U can choose the wrong magnetic order, or give one to a crystal that really has none."], "values": {"electronic_permittivity": 2.48, "refractive_index": 1.58, "principal_refractive_indices": [1.545, 1.584, 1.595], "birefringence": 0.05, "reflectance_below_the_gap": 0.05, "electronic_polarisability_Å3_per_formula_unit": 10.2, "electronic_permittivity_tensor": [[2.44, 0, -0.06], [0, 2.54, 0], [-0.06, 0, 2.46]], "born_charges_e": [{"site": "Y", "mean": 3.7, "tensor": [[3.55, 0, -0.24], [0, 3.94, 0], [-0.24, 0, 3.61]]}, {"site": "Mn", "mean": 2.52, "tensor": [[2.42, 0, -0.04], [0, 2.57, 0], [-0.05, 0, 2.58]]}, {"site": "F1", "mean": -1.24, "tensor": [[-0.89, 0, -0.32], [0, -1.41, 0], [-0.24, 0, -1.42]]}, {"site": "F2", "mean": -1.26, "tensor": [[-1.09, 0, -0.09], [0, -1.32, 0], [-0.12, 0, -1.37]]}, {"site": "F3", "mean": -1.23, "tensor": [[-1.27, 0, 0.36], [0, -1.25, 0], [0.36, 0, -1.16]]}, {"site": "F4", "mean": -1.24, "tensor": [[-1.51, 0, 0.31], [0, -1.25, 0], [0.27, 0, -0.95]]}]}, "structure": {"cell": {"a": 14.352, "b": 3.612, "c": 5.321, "beta": 109.79}, "sites": [["Y", "4i", 0.3262, 0, 0.317], ["Mn", "2a", 0, 0, 0], ["F", "4i", 0.0936, 0, 0.4305], ["F", "4i", 0.1773, 0, 0.9619], ["F", "4i", 0.2813, 0, 0.676], ["F", "4i", 0.4596, 0, 0.1814]], "relaxed_in": "r²SCAN+U (U = 1.7 eV on Mn)", "starting_structure": "a calculated one from the Alexandria database"}, "ground_state": {"method": "r²SCAN+U", "program": "dft", "energy_above_hull_meV_per_atom": 47, "magnetic_order": "antiferromagnetic"}, "run_times": {"this_property": ["HSE06 single point (22 atoms, 12 k-points, spin-polarised): 36 s on 16 vCPUs (Intel Xeon).", "HSE06 DFPT permittivity and Born charges with their ground state (22 atoms, 12 k-points, further k-points of its own for the field's response, spin-polarised): 12 min on 16 vCPUs (Intel Xeon).", "Together these used 3.5 vCPU-hours."]}}